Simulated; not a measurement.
{"material": "amorphous Hf₈₅Si₁₅ oxynitride with 50% N", "nominal_atomic_percent": {"Hf": 32.69, "N": 30.77, "O": 30.77, "Si": 5.77}, "how_its_cells_were_made": "The learned potential PET-MAD-S 1.6 cooled 6 melts of about 104 atoms (starting temperature 4400 to 4500 K) at 97 to 99 K/ps, with its pressure corrected to DFT's, to 45% of their starting temperature, and then to 300 K in a few ps. VASP, in r²SCAN+rVV10 without spin, then relaxed each glass's atoms and volume at 0 K. Springs kept the hot anions from pairing. So fast a quench leaves more disorder than a real glass has, and the composition may really crystallise or unmix.", "cell": "Number 5 of 6. One cell's values scatter about the glass's.", "atoms_in_the_cell": {"Hf": 34, "N": 32, "O": 32, "Si": 6}, "structure": {"method": "A learned potential's quench, last relaxed in r²SCAN+rVV10 by our DFT code.", "cubic_cell_side_angstrom": 10.864, "positions_angstrom": {"Hf": [[8.58, 10.34, 9.69], [1.47, 9.07, 9.13], [10.37, 7.92, 3.45], [2.93, 0.89, 1.91], [5.16, 5.54, 1.71], [10.46, 10.16, 6.53], [8.15, 2.61, 0.02], [10.33, 5.66, 5.96], [9.07, 5.45, 1.8], [6.3, 1.37, 7.65], [4.41, 0.4, 4.83], [1.62, 1.93, 4.9], [6.83, 7.91, 0.06], [2.36, 5.63, 4.07], [7.06, 9.21, 5.18], [5.47, 0.39, 10.59], [10.61, 4.61, 9.56], [3.05, 3.53, 10.79], [5.22, 3.62, 5.49], [8.76, 2.28, 4.92], [5.29, 9.32, 7.95], [2.98, 1.33, 7.85], [7.69, 4.76, 7.35], [1.68, 6.42, 0.68], [0.22, 3.23, 2.28], [6.83, 3.37, 2.81], [4.74, 8.79, 2.88], [0.5, 1.21, 10.42], [4.89, 6.8, 5.92], [2.13, 8.7, 5.37], [5.69, 4.0, 9.45], [2.6, 4.58, 7.57], [9.93, 2.21, 7.57], [7.73, 10.49, 2.35]], "N": [[8.97, 6.46, 7.11], [0.26, 9.59, 4.55], [8.29, 8.47, 3.56], [6.85, 10.43, 8.75], [9.4, 1.05, 10.85], [3.52, 3.15, 8.88], [9.36, 3.84, 6.17], [1.56, 4.79, 10.41], [10.58, 9.15, 10.39], [1.57, 2.36, 0.92], [2.63, 7.63, 10.08], [5.46, 7.5, 1.47], [0.92, 6.91, 4.83], [6.04, 7.57, 4.34], [0.42, 1.38, 3.21], [4.36, 5.34, 10.62], [6.5, 2.05, 9.74], [7.12, 9.86, 0.5], [3.53, 5.02, 5.7], [6.06, 3.47, 7.49], [8.42, 8.2, 9.19], [10.69, 1.28, 5.91], [8.74, 7.18, 0.77], [7.18, 5.57, 2.71], [3.41, 1.75, 3.72], [1.03, 8.89, 7.22], [4.38, 0.19, 8.81], [6.53, 7.93, 6.95], [6.01, 10.26, 3.6], [6.74, 2.48, 4.62], [9.72, 3.98, 0.54], [9.93, 9.93, 2.19]], "O": [[5.01, 4.18, 3.29], [4.29, 10.29, 1.33], [8.73, 9.13, 6.56], [1.44, 10.56, 0.88], [0.68, 5.16, 7.58], [0.87, 8.11, 1.79], [7.28, 1.62, 1.75], [8.13, 1.49, 6.85], [3.53, 7.35, 4.27], [6.96, 5.49, 9.1], [2.0, 2.86, 6.67], [5.24, 7.89, 9.53], [4.54, 1.83, 6.41], [9.03, 3.38, 3.11], [1.72, 0.22, 9.08], [3.97, 6.09, 8.11], [3.21, 9.83, 3.86], [0.47, 2.67, 9.02], [5.84, 10.54, 6.28], [3.84, 8.51, 6.62], [8.86, 0.33, 4.12], [4.22, 1.9, 0.67], [6.36, 5.32, 5.81], [6.53, 4.05, 0.74], [10.75, 6.62, 9.93], [8.85, 3.56, 8.85], [0.21, 5.64, 2.21], [2.58, 0.25, 6.01], [3.0, 5.72, 2.09], [9.15, 6.25, 4.13], [9.98, 0.23, 8.34], [1.24, 3.85, 3.99]], "Si": [[4.02, 6.75, 9.63], [0.26, 9.48, 1.11], [9.61, 7.69, 10.28], [8.13, 7.86, 7.53], [10.43, 10.84, 3.57], [7.52, 6.9, 3.73]]}}, "density": {"method": "The volume that VASP's r²SCAN+rVV10 gave after the learned potential's quench.", "known_error": "It was 4% from the measured density (root mean square) in 45 oxide glasses and dense films.", "g_per_cm3": 9.32}, "thermal_conductivity": {"method": "Calculated by the harmonic theory of Allen and Feldman, in r²SCAN+rVV10 without spin, by our plane-wave PAW DFT code. That relaxed the cell's atoms again at its volume, to 0.003 eV/Å, and found its force constants by perturbation theory, at 500 eV and Γ. They were interpolated to 4×4×4 wavevectors, with the long-ranged forces of the Born charges. A mode's diffusivity sums its couplings to the others by the heat flux, and we gave that sum's delta function a Gaussian's standard deviation of 1.2 meV, which is four spacings of the lower half of the modes. The modes have Bose–Einstein statistics, and the structure is frozen at every temperature. Anharmonicity, the long free paths of sound waves, any electrons' heat and a film's interfaces are left out.", "known_error": "It usually reads low, and it failed its check on films. For about 55 bulk oxide glasses at room temperature, it gave a median 0.8 of the measured value, and 0.65 to 1.1 for eight in ten. About a quarter of those were measured as diffusivities, which we multiplied by our own heat capacities. For 19 oxide and nitride films the median was 0.8 too, but that range was 0.5 to 1.6, and it predicted the changes between one laboratory's films no better than assuming none. In–Zn and In–Ga–Zn oxides read 0.45 to 0.75, and no oxide of Hf or Zr could be checked. Other temperatures are nearly unchecked, and the cold values can be much lower still, as Si₃N₄'s was at 100 K.", "at_300_k_w_per_m_k": 0.805, "along_x_y_and_z_at_300_k_w_per_m_k": [0.811, 0.781, 0.823], "by_temperature_w_per_m_k": {"100 K": 0.409, "150 K": 0.551, "200 K": 0.661, "250 K": 0.744, "300 K": 0.805, "400 K": 0.883, "500 K": 0.928, "600 K": 0.955}}, "dielectric_response": {"method": "Perturbation theory in r²SCAN+rVV10 by our DFT code, on a shifted 2×2×2 mesh, with the ions' part from the harmonic modes at Γ. One soft mode can dominate that part in a cell.", "known_error": "These weren't themselves checked against measurements. In 356 oxide cells both constants were a median 2% above those of a method in VASP, whose static constant erred by about 25% against measured oxides. That one was 1.6 to 1.8 times too high for five of nine films with much La or Zr, and only 0.4 to 0.6 of the four highest measured constants, those of Nb₂O₅, SrTa₂O₆, LaLuO₃ and a bismuth borate.", "electronic_dielectric_constant": 5.68, "static_dielectric_constant": 40.3, "mean_born_charges_e": {"Hf": 4.9, "N": -3.19, "O": -2.68, "Si": 3.5}}, "run_times": ["r²SCAN+rVV10 relaxation, perturbation theory with a field and Allen–Feldman sums in our DFT code (104 atoms): 984 s on 16 vCPUs (AMD EPYC)."]}